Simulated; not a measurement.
{"formula": "BaMnRuO6", "space_group": "P312", "property": "piezoelectric response", "method": {"name": "PBEsol+U (U = 3.9 eV on Mn and 3.5 eV on Ru), from the Berry phases and stresses of strained cells, the Born charges and the vibrations at Γ, at 0 K", "program": "dft", "known_error": "In our tests of r²SCAN on three crystals like wurtzite, d₃₃ was 2 to 20% from the measured one, and a soft crystal's coefficients, or those whose electrons' and atoms' parts largely cancel, can be much further off; none of those tests was on a magnet or was in PBEsol+U."}, "notes": ["The coefficients are the independent ones of one domain, in Voigt's notation, with x along a and y in the plane of a and b. e is for a held strain, and d for a free crystal. Both change sign in the inverted crystal.", "The remaining notes are on the crystal's structure and ground state.", "r²SCAN+U can choose the wrong magnetic order, or give one to a crystal that really has none."], "caution": "The crystal's structure or ground state is in some doubt; see the notes after the results.", "values": {"largest_longitudinal_e_C_per_m2": null, "largest_longitudinal_d_pC_per_N": null, "largest_shear_d_pC_per_N": null, "size_of_hydrostatic_d_pC_per_N": null, "largest_longitudinal_g_mV_m_per_N": null, "largest_thickness_coupling_k2_percent": null, "largest_shear_thickness_coupling_k2_percent": null, "largest_clamped_film_e31f_C_per_m2": null, "largest_harvesting_figure_GPa": null, "e_C_per_m2": null, "d_pC_per_N": null}, "structure": {"cell": {"a": 5.099, "c": 5.702}, "sites": [["Ba", "1a", 0, 0, 0], ["Mn", "1d", "1/3", "2/3", 0.5], ["Ru", "1f", "2/3", "1/3", 0.5], ["O", "6l", 0.0029, 0.3945, 0.6874]], "relaxed_in": "r²SCAN+U (U = 1.7 eV on Mn)", "starting_structure": "a calculated one from the Alexandria database"}, "ground_state": {"method": "r²SCAN+U", "program": "dft", "energy_above_hull_meV_per_atom": 14, "magnetic_order": "ferrimagnetic", "kind_of_order_is_decided_in_this_method": false}, "notes_on_the_results": {"notes": ["No reliable coefficients were found. In r²SCAN+U the gap is under 0.3 eV, so the crystal was relaxed again in PBEsol+U, with a U of 3.9 eV on Mn and 3.5 eV on Ru. These results are for that crystal, and the structure that is given is the one from which it began. The new cell is 1.4% smaller, and its gap on the k-mesh is 0.25 eV. With the atoms free, the lowest eigenvalue of the elastic constants, which counts a shear's constant twice, is −20.0 GPa, so in this method the structure is mechanically unstable. The lowest eigenvalue belongs to a strain in the proportions ε₄ = −1, ε₆ = 1, with x along a and y in the plane of a and b. What the strained cells gave in PBEsol+U follows. Those numbers are for a cell that is held in this shape, and don't count as results. Elastic constants, with the atoms free and no field: C₁₁ = 181, C₁₂ = 107, C₁₃ = 55.8, C₃₃ = 107, C₄₄ = 23.3 and C₁₅ = −23.4 GPa. Piezoelectric stress coefficients, with x along a and y in the plane of a and b: e₁₄ = −0.21 and e₂₂ = −0.47 C/m². In PBEsol+U the least direct gap is only 0.28 eV, under our limit of 0.3 eV, below which the response to a field may not be converged.", "The remaining notes are on the crystal's structure and ground state.", "The magnetic order is undecided, since the lowest states are too close to rank with confidence.", "A distortion to a lower symmetry strains the crystal by up to 1.8% and shifts atoms by up to 0.05 Å, which is averaged out in the structure that is given.", "The crystal has moments on Ru, which has no U, and in our tests on such compounds so narrow a gap in r²SCAN+U was typically a seventh of HSE06's.", "The ground state leaves out spin–orbit coupling, which is strong on Ru, and can change or remove the moments, and with them the order and any gap."]}, "run_times": {"this_property": ["PBEsol+U single point, 14 runs (9 atoms, spin-polarised): from 8 s (45 k-points, light settings) to 30 s (384 k-points) on 4 vCPUs (Intel Xeon), summing to 3.9 min.", "PBEsol+U search for the lowest filling of the orbitals, 2 runs (9 atoms, 3×3×3 k-mesh, spin-polarised, light settings): 11 to 31 s each on 4 vCPUs (Intel Xeon).", "PBEsol+U relaxation, 2 runs (9 atoms, spin-polarised): 13 s (300 k-points, 2 steps) and 23 s (144 k-points, 9 steps) on 16 vCPUs (Intel Xeon).", "PBEsol+U single point with band energies (9 atoms, 300 k-points, bands at 277 k-points, spin-polarised): 44 s on 16 vCPUs (Intel Xeon).", "PBEsol+U single point with band energies, 2 runs (9 atoms, 300 k-points, spin-polarised): 34 s (bands at 8 k-points) and 54 s (bands at 14 k-points) on 4 vCPUs (Intel Xeon).", "PBEsol+U DFPT Γ-point phonons, permittivity and Born charges with their ground state (9 atoms, 300 k-points, 756-point k-mesh for the density and further k-points of its own for the field's response, spin-polarised): 8.1 min on 16 vCPUs (Intel Xeon).", "PBEsol+U single point with Berry-phase polarisation, 9 runs (9 atoms, 648 k-points, spin-polarised): 19 to 77 s each on 16 vCPUs, summing to 5.4 min.", "Together these used 4.3 vCPU-hours."]}}